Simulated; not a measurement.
{"formula": "Ra2Eu(BO3)2", "space_group": "C2/m", "property": "Mössbauer parameters", "of": {"nucleus": "151Eu"}, "method": {"name": "r²SCAN", "program": "dft", "known_error": "In our tests its isomer shifts missed 26 measured ones by 1.3 mm/s on average, of a range of 14."}, "notes": ["The parameters are for atoms at rest. Velocities are for the γ ray of 21.54 keV. The coupling is eQVzz, for the ground level's tabulated quadrupole moment Q of +903 mb (Stone, IAEA, INDC(NDS)-0833, 2021).", "The isomer shift is against EuF₃, from the density at the nucleus by a straight line that is fitted to the measured shifts of 26 sites. It spreads the shifts of Eu(II) about half as widely again as they are measured. For Eu(III) it has held only in oxides and a fluoride. Beside Cl and Br, r²SCAN left that ion partly divalent, and its shift 4 mm/s too low. We haven't compared this nucleus's calculated couplings with measured ones.", "Spin–orbit coupling is left out, which can move the gradients at and beside Eu. In our tests it moved some heavy elements' by next to nothing, and Bi's in Bi₂Se₃ by over half.", "The gradients are those of the magnetic state, whose order, uneven filling of the orbitals or slight distortion can give a site a gradient or an asymmetry that the structure's symmetry forbids.", "In a metal, Eu that is really trivalent or of intermediate valence can come out too nearly divalent, with a shift that is several mm/s too low.", "The remaining notes are on the crystal's structure and ground state.", "Nearly all the compounds of Ra from which the hull is built are copies of like elements' compounds, so a missing competing phase is likelier than usual.", "r²SCAN can make the volume of a compound of divalent Eu 5% too small.", "r²SCAN can choose the wrong magnetic order in a metal."], "caution": "The crystal's structure or ground state is in some doubt; see the notes after the results.", "values": {"sites": {"Eu": {"isomer_shift_mm_per_s": -12.4, "quadrupole_coupling_mm_per_s": -12.97, "Vzz_1e21_V_per_m2": -10.3, "asymmetry": 0.38, "Vzz_axis": "along c"}}}, "structure": {"cell": {"a": 10.032, "b": 5.581, "c": 6.982, "beta": 119.96}, "sites": [["Ra", "4i", 0.2103, 0, 0.6859], ["Eu", "2a", 0, 0, 0], ["B", "4i", 0.4403, 0, 0.2483], ["O", "4i", 0.2839, 0, 0.1738], ["O", "8j", 0.0189, 0.2852, 0.2804]], "relaxed_in": "r²SCAN", "starting_structure": "a guess, made by putting other elements into another crystal's structure, with its cell estimated from like compounds, by learned potentials and a fit to DFT's volumes"}, "ground_state": {"method": "r²SCAN", "program": "dft", "energy_above_hull_meV_per_atom": 0, "magnetic_order": "ferromagnetic", "kind_of_order_is_decided_in_this_method": false}, "notes_on_the_results": {"notes": ["No hyperfine field is given, since in our tests at Eu and Gd its contact part was 3 to 8 times the whole measured field.", "The remaining notes are on the crystal's structure and ground state.", "The magnetic order is undecided, since the lowest states are too close to rank with confidence.", "r²SCAN puts europium's filled 4f states too high, which often closes a gap, and then makes its magnetic order unreliable. In that functional the crystal's electrons nearly fill whole bands, so the real one may well be a semiconductor.", "Spin–orbit coupling takes the ground state's density of states at the Fermi level from 0.04 to 0.00 per eV per atom."]}, "run_times": {"this_property": ["r²SCAN single point with electric field gradients, 2 runs (11 atoms, spin-polarised): 51 s (480 k-points) and 2.0 min (1,152 k-points) on 16 vCPUs (Intel Xeon)."]}}